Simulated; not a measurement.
{"formula": "Zr2NiZn6", "space_group": "P-3m1", "property": "relaxed structure and formation energy", "method": {"name": "r²SCAN", "program": "dft", "known_error": "On alloys and other crystals with few anions or none in our tests, it missed measured formation enthalpies by 0.05 eV per atom and volumes by 1.5% on average. Its competing phases and elements may have used any of our builds. Put on one zero, their energies agreed within 0.13 meV per atom in nine of ten, but about one magnetic run in fifty ended in another state."}, "notes": ["A learned potential took the relaxation's first steps, and DFT finished it. No distortion of lower symmetry was looked for, except any that an order of spins or orbitals brings, so the crystal may be unstable against one.", "The hull is built from a list of measured and predicted phases of these elements, in the same method. Most of those were relaxed by a learned potential and then loosely by DFT, which in a few left the potential's cell as it was.", "In our tests the cohesive energies of 22 transition metals missed by 0.4 eV per atom on average, and a compound carries its elements' errors in proportion.", "The states at the Fermi level are averaged over about 0.1 eV.", "The formation energy is relative to ω-Zr (lower in r²SCAN than its usual form), ferromagnetic fcc Ni and hcp Zn.", "Our list of phases has no other structure of this formula, so none was compared."], "structure": {"cell": {"a": 5.436, "c": 5.418}, "sites": [["Zr", "2d", "1/3", "2/3", 0.147], ["Ni", "1a", 0, 0, 0], ["Zn", "6i", 0.1756, 0.8244, 0.6782]], "relaxed_in": "r²SCAN", "before_relaxation": {"source": "a calculated one from the Alexandria database", "space_group": "P-3m1", "cell": {"a": 5.496, "c": 5.489}, "sites": [["Zr", "2d", "1/3", "2/3", 0.1463], ["Ni", "1a", 0, 0, 0], ["Zn", "6i", 0.1757, 0.8243, 0.6796]]}}, "values": {"formation_energy_eV_per_atom": -0.275, "energy_above_hull_meV_per_atom": 58, "cohesive_energy_eV_per_atom": 3.04, "band_gap_eV": 0.0, "states_at_fermi_level_per_eV_per_atom": 0.5, "unenhanced_sommerfeld_coefficient_mJ_per_K2_per_mol_of_atoms": 1.19, "density_g_per_cm3": 7.59, "volume_Å3_per_atom": 15.41, "magnetic_order": "none", "dimensions_of_bonding": 3, "is_polar": false, "nearest_neighbours_Å": {"Ni–Zn": 2.4, "Zr–Zn": 2.88}, "neighbours": {"Zr": "12 Zn (6 at 2.88, 3 at 2.94 and 3 at 3.24 Å), 3 Ni at 3.24 Å and 3 Zr at 3.52 Å", "Ni": "6 Zn at 2.40 Å and 6 Zr at 3.24 Å [icosahedron]", "Zn": "1 Ni at 2.40 Å, 6 Zn (2 at 2.54, 2 at 2.57 and 2 at 2.86 Å) and 4 Zr (2 at 2.88, 1 at 2.94 and 1 at 3.24 Å)"}, "lowest_mixture_of_other_formulas": [{"formula": "ZrZn3", "space_group": "P6_3/mmc", "share_of_atoms": 0.667, "formation_energy_eV_per_atom": -0.322, "structure_is_from": "the Materials Project"}, {"formula": "ZrNi2Zn3", "space_group": "P6/mmm", "share_of_atoms": 0.333, "formation_energy_eV_per_atom": -0.357, "structure_is_from": "Alexandria"}], "energy_above_that_mixture_meV_per_atom": 58}, "notes_on_the_results": {"notes": ["No lower state came from starting with parallel or opposed spins."]}, "run_times": {"relaxation_and_ground_state": ["The learned potential PET-OMat, first guess at the structure, which DFT may not use (9 atoms): 7 s on 4 vCPUs (AMD EPYC).", "r²SCAN single point, 7 runs (9 atoms): from 7 s (384 k-points, light settings) to 16 s (336 k-points, spin-polarised, light settings) on 4 vCPUs (AMD EPYC), summing to 87 s.", "r²SCAN single point, 3 runs (18 atoms, spin-polarised, light settings): from 7 s to 67 s (both of those: 192 k-points) on 16 vCPUs, summing to 92 s.", "r²SCAN relaxation, 2 runs (9 atoms): 8 s (336 k-points, 7 steps) and 9 s (9×9×9 k-mesh, 5 steps) on 16 vCPUs (AMD EPYC).", "r²SCAN single point with band energies (9 atoms, 392 k-points, bands at 162 k-points): 8 s on 16 vCPUs (AMD EPYC).", "Together these used 37 vCPU-minutes."]}}